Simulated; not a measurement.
{"formula": "Sr2Zn2O2SeS", "space_group": "P3m1", "property": "point defect", "of": {"defect": "Li on Zn's site", "site": ["Zn", "1c", "2/3", "1/3", 0.2643]}, "method": {"name": "r²SCAN supercell at one k-point, searched from several starting structures in PBEsol, corrected for its size, and set against HSE06's band edges", "program": "VASP 6.6.1, with our DFT code for the band edges and the permittivity, and pydefect 0.10.1 for the correction", "known_error": "Twenty-four acceptors' levels were 0.26 eV from measured ones on average, and mostly too deep, and localised holes were up to 0.8 eV too deep; formation energies were 0.5 eV off for Schottky and Frenkel pairs, nearly all in halides, and a like calculation of neutral oxygen vacancies was 0.8 eV off."}, "notes": ["Charges from +1 to −1 were calculated, in a supercell of 56 atoms whose images lie 10.5 Å apart. There, at one mean-value k-point, away from Γ, VASP relaxed eleven defect structures with PBEsol, and then, with r²SCAN, the best at each charge that the defect held. A relaxation stops, often at its first step in the second functional, once it is predicted to gain under 4 meV more in the first or 8 meV in the second, and that gain is counted. One that runs out of steps may have up to 50 meV left. The size correction (after Kumagai and Oba) uses a static permittivity of 9.2 to 10.9 by axis. Of two sites it is on the one that is lowest at a charge of −1, by 0.27 eV in PBEsol. Its other charges were started only there, and on another site its levels may differ.", "The remaining notes are on the crystal's structure and ground state.", "The gap in r²SCAN is typically 20 to 30% too narrow, by our tests."], "caution": "Some of these results are doubtful; see the notes after them.", "structure": {"cell": {"a": 3.968, "c": 11.684}, "sites": [["Sr", "1a", 0, 0, 0], ["Sr", "1b", "1/3", "2/3", 0.4887], ["Zn", "1c", "2/3", "1/3", 0.2643], ["Zn", "1c", "2/3", "1/3", 0.7754], ["O", "1c", "2/3", "1/3", 0.4257], ["O", "1c", "2/3", "1/3", 0.9369], ["Se", "1a", 0, 0, 0.6931], ["S", "1b", "1/3", "2/3", 0.1945]], "relaxed_in": "r²SCAN", "starting_structure": "a calculated one from the Open Quantum Materials Database"}, "values": {"host_band_gap_eV": 3.1, "stable_charges": [0, -1], "further_charges_may_be_stable": true, "transition_levels": [{"charges": "0/-1", "above_valence_band_eV": 0.4, "below_conduction_band_eV": 2.7, "kind": "hole localised at the defect"}], "formation_energy_with_fermi_level_at_valence_band_top_eV": {"0": 1.43, "-1": 1.83}, "formation_energy_with_fermi_level_in_mid_gap_eV": 0.28, "growth_for_these_energies": {"favours_the_defect": "most", "chemical_potentials_from_elements_at_0_K_eV": {"Li": -1.82, "Zn": -0.88}, "in_equilibrium_with": ["solid ZnO from the Materials Project", "solid SrZnOS from OQMD", "solid Li₁₀Zn₄O₉ from the Materials Project", "solid SrSO₄ from the Materials Project"]}, "unpaired_electrons": {"0": 1, "-1": 0}, "capture_of_a_carrier": {"charge_before": 0, "captures": "electron", "zero_phonon_line_eV": 2.7, "relaxation_energy_eV": 0.7, "mean_phonon_energy_meV": 38, "huang_rhys_factor": 18.5, "classical_barrier_to_nonradiative_capture_eV": 1.44, "emission_peak_if_radiative_eV": 2.0, "emission_width_at_300_K_eV": 0.48}}, "ground_state": {"method": "r²SCAN", "program": "our DFT code", "energy_above_hull_meV_per_atom": 3, "magnetic_order": "none"}, "notes_on_the_results": {"notes": ["Aligned by the mean electrostatic potential, HSE06's valence-band top lies 0.39 eV below r²SCAN's, and its conduction-band bottom 0.18 eV above r²SCAN's, whose gap is 2.53 eV with the supercell's settings. Unless it is said below, a deep level stays put while those edges move, so its depth changes by that edge's shift.", "At the level (0/−1) the hole is localised on a single O (one with 1 Li and 3 Sr neighbours). Its energy is taken from the orbital that it empties, in the distorted cell with that orbital filled, since r²SCAN would spread it out, and moves with the valence-band top from r²SCAN to HSE06. It isn't known whether the defect can turn positive, since no starting structure put a second hole into the first one's distortion.", "At a charge of −1, it has 1 O at 1.83 Å and 3 S at 2.57 Å, where Zn had 1 O at 1.89 Å and 3 S at 2.43 Å. At a charge of 0 the defect has the localised hole. 76% of its orbital is on one O, with 8% on one S nearby. The O's bond to Li, of 1.83 Å, lengthens by 0.09 Å, and its 3 bonds to Sr, of 2.35 Å, lengthen by between 0.11 and 0.15 Å.", "These energies put the crystal 3 meV per atom above its competing phases of other formulas, which is within the functional's error, so it is taken as level with them, which narrows the chemical potentials' range or fixes them.", "At a charge of 0 the defect can capture an electron from the conduction-band bottom, which frees 2.70 eV. The atoms then move, by 2.6 amu^½ Å in mass-weighted distance, and give 0.70 eV to phonons, so the emission peaks at 2.00 eV. Of that relaxation, 0.20 eV is the correction for the cell's size, mostly for the ions' polarisation beyond it. The motion and its forces are only those within the cell. By the forces that set off that motion, the phonons' mean energy is 38 meV, and so the Huang–Rhys factor is 19. That makes the band 0.38 eV wide at half its height in the cold, and 0.48 eV at 300 K. The two states' parabolas cross 1.4 eV up, which is the classical barrier to capture without light. Any error in HSE06's gap passes into these energies. Stiff modes rule the phonons' mean energy, so the Huang–Rhys factor is a lower bound. In our tests in GaN, this method's emission peaks were 0.15 to 0.9 eV too low.", "With the Fermi level at the valence-band top, the formation energy is 3.35 eV at a charge of +1. By these runs that charge is never stable, and in a larger cell the defect may not keep it.", "O₂ is taken as no richer than at 1000 K and 1 bar, and all else is at 0 K. With the Fermi level less than 1.27 eV below the conduction-band bottom its energy is below zero, so it would form until it had pushed the Fermi level back.", "Only the nearest neighbours are listed, so longer bonds may be left out. HSE06 often makes so wide a gap too narrow, by a few tenths of an eV or, in the widest, by over 2 eV, so levels may lie further from one edge or both than is given, and one just inside the true gap may be missed. The edges' error also passes into the formation energies of charged states, and of those with a shallow or localised carrier."]}, "run_times": {"this_property": ["Our DFT code, r²SCAN single point (8 atoms, 72 k-points): 7 s on 4 vCPUs (AMD EPYC).", "Our DFT code, HSE06 single point (8 atoms, 72 k-points): 36 s on 16 vCPUs (AMD EPYC).", "Our DFT code, r²SCAN single point with band energies (8 atoms, 144 k-points, bands at 4 k-points): 7 s on 4 vCPUs (AMD EPYC).", "Our DFT code, r²SCAN DFPT Γ-point phonons, permittivity and Born charges with their ground state (8 atoms, 144 k-points, further k-points of its own for the field's response): 40 s on 16 vCPUs (AMD EPYC).", "pydefect, finite-size charge corrections, 16 runs: 2 to 3 s each on 4 vCPUs (AMD EPYC), summing to 36 s.", "Its runs, timed or not, include those on the perfect crystal, and any on an element, but not those behind its hull of competing phases."]}}